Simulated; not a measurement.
{"formula": "SrZn2Ga3", "space_group": "P6/mmm", "property": "electric field gradients and quadrupole couplings", "method": {"name": "r²SCAN", "program": "dft", "known_error": "In our tests on 74 crystals, 83 quadrupole couplings of various elements lay typically 10% from the measured ones, and within 25% four times in five, though small ones can be far off."}, "notes": ["The gradients are for atoms at rest. Vzz is the tensor's principal value of largest size. A coupling is the size of eQVzz/h, for the isotope's tabulated quadrupole moment Q (Stone, IAEA, INDC(NDS)-0833, 2021)."], "caution": "Some of these results are doubtful; see the notes after them.", "values": {"sites": {"Sr": {"Vzz_1e21_V_per_m2": 1.99, "asymmetry": 0.0, "isotope": "87Sr", "quadrupole_coupling_size_MHz": 14.7, "highest_NQR_line_MHz": 2.44}, "Zn": {"Vzz_1e21_V_per_m2": -3.57, "asymmetry": 0.0, "isotope": "67Zn", "quadrupole_coupling_size_MHz": 10.5, "highest_NQR_line_MHz": 3.16}, "Ga": {"Vzz_1e21_V_per_m2": 2.69, "asymmetry": 0.9, "Vzz_axis": "at right angles to c", "isotope": "69Ga", "quadrupole_coupling_size_MHz": 11.1, "highest_NQR_line_MHz": 6.25}}}, "structure": {"cell": {"a": 5.712, "c": 4.145}, "sites": [["Sr", "1a", 0, 0, 0], ["Zn", "2c", "1/3", "2/3", 0], ["Ga", "3g", 0.5, 0, 0.5]], "relaxed_in": "r²SCAN", "starting_structure": "a calculated one from the Alexandria database"}, "ground_state": {"method": "r²SCAN", "program": "dft", "energy_above_hull_meV_per_atom": 126, "magnetic_order": "none"}, "notes_on_the_results": {"notes": ["By Löwdin's projections, Ga's p orbital along the axis of Vzz holds 0.72 electrons, and the two across it 0.91 each on average. These counts move charge from anions to cations, so they compare only between sites with like neighbours, and to about 0.03 electron. In our tests an imbalance of under 0.2 electron followed the gradient poorly.", "At Sr and Zn, a coarser mesh of k-points may change the gradient by up to a quarter, or by 0.04 × 10²¹ V/m² where it is small.", "Where the asymmetry is near 1, Vzz's sign and axis say little."]}, "run_times": {"this_property": ["r²SCAN single point with electric field gradients (6 atoms, 4,500 k-points): 12 s on 16 vCPUs (AMD EPYC).", "r²SCAN single point with electric field gradients (6 atoms, 1,815 k-points): 17 s on 4 vCPUs (Intel Xeon).", "r²SCAN single point (6 atoms, 972 k-points): 17 s on 4 vCPUs (Intel Xeon).", "Together these used 5.5 vCPU-minutes."]}}